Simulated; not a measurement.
{"film": "amorphous In–Zn oxide (In:Zn = 1:5)", "defect": "an oxygen vacancy", "series": "Oxygen vacancies in amorphous In–Zn oxide (In:Zn = 1:5), from site to site", "method": "Plane-wave PAW DFT in our DFT code, at the one k-point (¼, ¼, ¼) and at the film's own fixed lattice. r²SCAN found the structures, with the middle of a smooth cutoff at 330 eV in the searches and then at 540 eV. HSE06, DD-PBE0 and HISS are single points at those structures, at 510 eV. DD-PBE0 has 1/ε∞ = 0.253 of exact exchange, by the film's calculated ε∞, and HISS is a double range-separated hybrid. An even number of electrons was relaxed without spin, and then tested for a lower magnetic state in r²SCAN, but in the hybrids only at saddles with a narrow gap. \"HSE06, relaxed\" is no single point, but has each structure converged again in HSE06. At each charge DFT relaxed starting structures about the site, and for a full shell that stayed there a learned potential proposed more. The lowest form at the site was taken, which needn't be the lowest in the cell. Where hops were searched, it then settled, step by step, into any lower minimum that it reaches with its electrons kept, either over less than 0.2 eV or, if that minimum is no hop away, by a way no higher than its lowest hop. Values are for the settled form unless they say otherwise. A vacancy lies at that O site of the perfect film which is left over when all O are matched to those by the least movement, so it can move while trapped electrons stay on some of the same metals. An ionised one often settles at another site, and its main level then includes that move. Annealing, which wasn't done, would let an ionised one find lower sites and the glass close up further about it, and so raise its levels. A formation energy has the Fermi level at the conduction edge, counts O from ½O₂ and H from ½H₂ at rest, and has Kumagai and Oba's correction for a charge's images. A level (q/q′) is the Fermi level at which those charges tie. Levels are counted from the same method's conduction edge in the perfect cell, with its atoms at rest, so a negative one is in the gap and a positive one in the band. That edge is at Γ, from a 2×2×2 mesh. Electrons that spread over more than a quarter of the atoms are the band's, and give no value. Atoms' shares and charges, lengths and harmonic wavenumbers are r²SCAN's. A free energy adds the ideal gas and three modes for each atom that comes or goes, and no other change in the film's vibrations or edges. To see whether the glass itself had relaxed, each full shell's form was undone, with any missing O put back in the best of up to 25 holes. A form one hop away wasn't, and may include such a gain. It's the end of one of the lowest few hops, and others may end lower. In, Ga and Zn count as bonded to O within 2.65, 2.35 and 2.5 Å, and to H within 2.45, 2.2 and 2.25. A bond to O is broken or made if it passes that by 0.15 Å on both sides. Coordinates are in Å from the O, the vacant site, the H or the middle of two H.", "film's_making": "The film is modelled by 6 cubic, periodic and stoichiometric cells of 150 atoms, with no surface and no hydrogen of their own. A learned potential cooled each from a melt, at 30 K/ps from 1,900 to 700 K, at no pressure. Most compositions were cooled more slowly, but those like this one then tend to crystallise. 2 more of this film's cells were dropped for beginning to crystallise. r²SCAN relaxed the cells to zero pressure, though a cube keeps a shear stress of about 1 GPa, and aged them: it put a vacancy (neutral, and +2) or a proton at each O, or a hydride beside each metal atom, relaxed, undid that and relaxed again, and kept any form that was over 0.04 eV lower with no O–O or metal–metal bond. A wider search can still find lower ones. A sputtered or ALD film isn't made so, and its structure may differ.", "known_errors": "At 34 sites r²SCAN's search was repeated with twice the effort and another seed. Of their 60 forms, 49 kept their energy within 0.05 eV. Seven came out lower, by up to 0.4 eV (about 30% of r²SCAN's gap), and four higher, by up to 0.75. Forms in five compositions were relaxed again in cells eight times as large, in r²SCAN at the lower cutoff and with no new search. Some bare vacancies then gave their electrons to the band, and fell by 0.4 to 1.5 eV (30% of r²SCAN's gap or more), so the small cell can hold forms that a film wouldn't. They were all three neutral ones whose filled level lay within 0.3 eV of the conduction edge, three of 13 from there to 0.7, and seven of nine at +1 within 0.6, but none of 13 deeper forms. With electrons kept at the defect, 39 levels moved by 0.05 eV (root mean square; 4% of that gap), and 81 formation energies by 0.06, but 20 others, in which more than five atoms move over 0.5 Å, by 0.18 (15%). At the same structures, 16 r²SCAN levels differed in VASP by 0.04 eV, and 40 formation energies by 0.07 (root mean squares; 3 and 5% of the gap). From each method's conduction edge, 29 levels lay on average 0.57 eV higher in r²SCAN than in the RPA with G₀W₀'s edge, and 0.40 higher in HSE06 (19 and 14% of G₀W₀'s gap). DD-PBE0's and HISS's differed from the RPA's by 2 and 5% of it (root mean squares), though their gaps are 17% wider. Where the ionised vacancy barely stays at its site, how far it settles depends on the search. ", "lab_check": "We found no measured thermodynamic level or formation energy of this defect in an amorphous film, so those and their trends with composition are unchecked. In crystalline ZnO, each method makes the vacancy deep, with no stable +1 charge, as is observed. Its filled level's depth there was 32% (1.0 eV) less than its absorption peak's energy in HSE06, which misses our bar of 0.8 eV, and 9 to 11% less in DD-PBE0 and HISS. With no bar set, 53 neutral vacancies' filled levels in amorphous InGaZnO₄ were compared with the mean optical depths of states in two sorts of transistor, which were put down to vacancies only by comparison with DFT. On average HSE06's were 17 and 31% too shallow, DD-PBE0's 36 and 13% too deep, and HISS's within 15%. HSE06's gap of amorphous InGaZnO₄ is 21% under measured ones, and DD-PBE0's and HISS's are 8 to 9% over.", "cell": {"atoms": "In12 Zn60 O78", "side_Å": 12.18, "film's_density_g/cm³": 5.92}, "site": "cell 5, site 104 (In2Zn2), an O that was chosen at random, apart from its cell's others", "that_O_in_the_perfect_film": {"its_metals_(and_how_many_O_each_has)": "Zn at 1.98 Å (4 O), In at 2.13 Å (6 O), In at 2.21 Å (6 O), Zn at 2.21 Å (5 O)", "Bader_charge_e": -1.31, "electron's_potential_energy_over_the_mean_at_O_eV": 0.16, "atoms_within_3.5_Å_xyz": "O 0.00 0.00 0.00; Zn 0.76 -0.97 1.56; In 0.77 1.99 -0.10; In -2.18 0.32 0.17; Zn -0.18 0.12 -2.20; O -1.89 -0.76 -1.69; Zn 2.64 -0.84 -0.54; In -1.10 -2.57 -0.55; O -1.60 2.38 0.30; O 1.84 -0.35 -2.25; O -0.15 2.14 -2.13; O 0.10 -2.82 1.18; O 2.64 -0.63 1.46; O 0.82 2.29 1.99; O -0.44 -0.80 3.09; O -2.55 -1.86 0.76"}, "cell's_gap_eV": {"r²SCAN": 1.04, "HSE06": 2.18, "DD-PBE0": 2.9, "HISS": 3.08, "HSE06, relaxed": 2.22}, "calculated_static_permittivity_in_the_correction": 12.1, "charges": [{"charge": "+2", "starting_structures": "24, of which 6 went to another place or bonding", "film's_change": {"furthest_move": "Zn by 2.02 Å", "move_over_0.5_Å": "8 Zn, 2 O and 1 In", "bonds_broken": "9 Zn–O", "bonds_made": "11 Zn–O"}, "atoms_within_3.5_Å_xyz": "Zn 0.96 -1.12 1.79; Zn -0.27 0.36 -2.36; O -1.71 -0.65 -1.56; In -2.39 0.33 0.18; O -1.28 2.07 0.15; In 1.04 2.44 -0.28; O 1.69 -0.27 -2.14; Zn 2.71 -0.91 -0.59; In -1.12 -2.65 -0.59; O 0.88 2.15 1.83; O 0.24 -2.76 1.04; O 2.65 -0.55 1.36; O -0.45 -0.84 3.01; O 0.02 2.28 -2.23; O -2.48 -1.86 0.80; Zn 0.03 1.13 3.31", "formation_energy_eV": {"r²SCAN": 2.88, "HSE06": 3.08, "DD-PBE0": 3.73, "HISS": 4.09, "HSE06, relaxed": 3.11}, "of_which_the_images'_correction_in_r²SCAN_eV": 0.45, "a_lower_form_one_hop_away": {"hop": "the vacancy moves", "barrier_in_r²SCAN_eV": 0.38, "formation_energy_eV": {"r²SCAN": 2.44, "HSE06": 2.59, "DD-PBE0": 3.24, "HISS": 3.57}}}, {"charge": "+1", "starting_structures": "2, of which 2 gave electrons to the conduction band", "no_form": "r²SCAN found none here, and the hybrids weren't tried."}, {"charge": "0", "starting_structures": "42, of which 5 gave electrons to the conduction band", "trapped_electrons": {"of_the_highest_filled_level": "Zn with 3 O has 14% (and gains 0.40 e), In with 5 O has 13% (and gains 0.52 e)", "closest_of_those_metals": "Zn–In at 2.90 Å, against 3.39 in the perfect film"}, "film's_change": {"furthest_move": "Zn by 0.33 Å"}, "atoms_within_3.5_Å_xyz": "Zn 0.64 -0.76 1.33; In 0.74 1.79 -0.04; In -2.26 0.31 0.22; Zn -0.20 0.19 -2.30; O -1.77 -0.71 -1.58; O -1.61 2.32 0.32; Zn 2.65 -0.90 -0.54; O 1.80 -0.31 -2.21; O 0.14 -2.71 1.11; In -1.15 -2.65 -0.55; O 2.59 -0.65 1.44; O -0.17 2.15 -2.16; O -0.38 -0.76 3.02; O 0.81 2.32 2.03; O -2.57 -1.88 0.78", "trapped_electrons'_Kohn–Sham_level_eV": {"r²SCAN": -0.22, "HSE06": -0.74, "DD-PBE0": -1.4, "HISS": -1.17, "HSE06, relaxed": -0.82}, "formation_energy_eV": {"r²SCAN": 3.75, "HSE06": 3.51, "DD-PBE0": 3.55, "HISS": 4.02, "HSE06, relaxed": 3.51}}], "level_(+2/0)_from_the_conduction_edge_eV": {"r²SCAN": 0.43, "HSE06": 0.22, "DD-PBE0": -0.09, "HISS": -0.04, "HSE06, relaxed": 0.2}, "that_level_with_the_lower_forms_one_hop_away_eV": {"r²SCAN": 0.65, "HSE06": 0.46, "DD-PBE0": 0.15, "HISS": 0.23}, "stable_charge_at_the_conduction_edge,_before_any_hop": {"r²SCAN": "+2", "HSE06": "+2", "DD-PBE0": "0", "HISS": "0", "HSE06, relaxed": "+2"}, "those_methods_agree_on_it": false, "notes": ["At charge 0, in r²SCAN, the highest filled level lies over the conduction edge or within 0.3 eV of it, so in a larger cell the band may take its electrons.", "At charge 0, r²SCAN's search found a way under 0.2 eV high on which it gives electrons to the conduction band.", "In DD-PBE0 and HISS, the other charge is the stable one after that hop."], "note_on_the_runs": "A run of rough relaxations has up to four, with the time of all and the steps of the longest.", "run_times": ["rough r²SCAN relaxations of a search, in our DFT code, 29 runs (149 to 150 atoms): 28 to 277 s each on 8 vCPUs (AMD EPYC).", "relaxations with a learned potential, and not DFT, 2 runs (149 atoms): 6 s each on one shared H100.", "r²SCAN relaxation and single point, in our DFT code, 4 runs (149 to 150 atoms): 113 to 277 s each on 8 vCPUs (AMD EPYC).", "single points in HSE06, DD-PBE0, HISS, with the search for lower states, in our DFT code, 2 runs (149 atoms): 432 to 574 s each on 16 vCPUs (AMD EPYC).", "HSE06 relaxation and single point, in our DFT code, 2 runs (149 atoms): 252 to 297 s each on 16 vCPUs (AMD EPYC).", "the molecule O₂ in each method, in our DFT code (2 atoms): 44 s on one H200.", "r²SCAN force constants by finite differences, in our DFT code (150 atoms): 188 s on 8 vCPUs (AMD EPYC).", "single points in HSE06, DD-PBE0, HISS, with the search for lower states, in our DFT code (150 atoms): 31 s on one H200.", "HSE06 relaxation and single point, in our DFT code (150 atoms): 16 s on one H200.", "single points in r²SCAN, HSE06, DD-PBE0, HISS, with the search for lower states, in our DFT code (150 atoms): 86 s on one H200.", "single points in HSE06, with the search for lower states, in our DFT code (150 atoms): 28 s on one H200."]}